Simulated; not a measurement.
{"formula": "Ag2AlBSe4", "space_group": "I-4", "property": "point defect", "of": {"defect": "Al on B's site"}, "method": {"name": "r²SCAN supercell at one k-point, searched from several starting structures in PBEsol, corrected for its size, and set against HSE06's band edges", "program": "VASP 6.6.1, with our DFT code for the band edges and the permittivity, and pydefect 0.10.1 for the correction"}, "notes": ["Charges from +2 to −2 were calculated, in a supercell of 48 atoms whose images lie 10.6 Å apart. There, at one mean-value k-point, away from Γ, VASP relaxed 17 defect structures with PBEsol, and then, with r²SCAN, the best at each charge that the defect held. A relaxation stops, often at its first step in the second functional, once it is predicted to gain under 4 meV more in the first or 8 meV in the second, and that gain is counted. One that runs out of steps may have up to 50 meV left. The size correction (after Kumagai and Oba) uses a static permittivity of 8.7 to 9.8 by axis.", "An electron that might trap itself beside it wasn't sought. Only the nearest neighbours are listed, so longer bonds may be left out.", "The remaining notes are on the crystal's structure and ground state.", "r²SCAN puts Cu's and Ag's filled d levels too high, so such a compound's gap is typically 0.6 to 1.1 eV too narrow, and can close."], "caution": "Some of these results are doubtful; see the notes after them.", "structure": {"cell": {"a": 5.87, "c": 10.145}, "sites": [["Ag", "2a", 0, 0, 0], ["Ag", "2c", 0, 0.5, 0.25], ["Al", "2b", 0, 0, 0.5], ["B", "2d", 0, 0.5, 0.75], ["Se", "8g", 0.191, 0.2773, 0.635]], "relaxed_in": "r²SCAN", "starting_structure": "a calculated one from the Alexandria database"}, "values": {"stable_charges": null, "transition_levels": null, "formation_energy_with_fermi_level_at_valence_band_top_eV": null, "formation_energy_with_fermi_level_in_mid_gap_eV": null}, "ground_state": {"method": "r²SCAN", "program": "our DFT code", "energy_above_hull_meV_per_atom": 37, "magnetic_order": "none"}, "notes_on_the_results": {"notes": ["The band edges are HSE06's, by our DFT code, 2.4 eV apart. Aligned by the mean electrostatic potential, HSE06's valence-band top lies 0.41 eV below r²SCAN's, and its conduction-band bottom 0.17 eV above r²SCAN's, whose gap is 1.78 eV with the supercell's settings. Unless it is said below, a deep level stays put while those edges move, so its depth changes by that edge's shift.", "The defect's levels aren't settled, since at a charge of −2 the whole cell rearranged. Started from the same rearrangement, the perfect supercell gains nothing that matters in PBEsol, so the rearrangement is the defect's own, and reaches too far for this cell.", "The study goes on without counting those runs of the defect, so none of the numbers below is settled. The states that are counted give no level in the gap.", "At a charge of 0, it has 4 Se at 2.34 Å, where B had 4 Se at 2.08 Å.", "Formation energy, not settled: −0.04 eV with the Fermi level in mid-gap (−0.04 eV at the valence-band top and −0.04 eV at the conduction-band bottom), under the conditions of growth that favour the defect most, with chemical potentials, counted from the elements at 0 K, of −2.59 eV for Al and −0.37 eV for B, in equilibrium with solid BSe from our own calculations, solid BSe₂ from the Materials Project, solid Ag₉AlSe₆ from the Materials Project and solid AgAlSe₂ from the Materials Project. Where the energy is below zero, the defect would form until it had moved the Fermi level. These energies put the crystal 37 meV per atom above its competing phases of other formulas, so it is taken as level with them, which narrows the chemical potentials' range or fixes them.", "At a charge of −2 at least one starting structure didn't settle, or rearranged the whole cell, and is left out.", "These further numbers aren't settled. Another state at a charge of −2 isn't counted, since the whole cell rearranged. If it is counted, then by r²SCAN's own states, at 0, −1 and −2, the uncounted state at a charge of −2 misses being stable by 0.26 eV."], "on_the_method": {"known_error": "This sort of defect wasn't checked systematically, but donors' levels deeper than 0.1 eV were 0.4 eV from measured ones on average, and anion vacancies' 0.6 eV; formation energies were 0.5 eV off for Schottky and Frenkel pairs, nearly all in halides, and a like calculation of neutral oxygen vacancies was 0.8 eV off."}}, "run_times": {"this_property": ["Our DFT code, r²SCAN single point (8 atoms, 4×4×4 k-mesh): 5 s on 4 vCPUs (AMD EPYC 9R45).", "Our DFT code, HSE06 single point with band energies (8 atoms, 4×4×4 k-mesh, bands at 1 k-point): 47 s on 16 vCPUs (AMD EPYC).", "Our DFT code, r²SCAN single point with band energies (8 atoms, 5×5×5 k-mesh, bands at 4 k-points): 10 s on 4 vCPUs (AMD EPYC).", "Our DFT code, r²SCAN DFPT Γ-point phonons, permittivity and Born charges with their ground state (8 atoms, 5×5×5 k-mesh, further k-points of its own for the field's response): 48 s on 16 vCPUs (AMD EPYC).", "pydefect, finite-size charge corrections, 16 runs: 2 to 3 s each on 4 vCPUs (AMD EPYC), summing to 42 s.", "Its runs, timed or not, include those on the perfect crystal, and any on an element, but not those behind its hull of competing phases."]}}